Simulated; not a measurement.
{"material": "amorphous SiO₂/largely crystalline HfO₂ with an oxide layer of 50% Na and 50% Nb", "family": "dipole layers between amorphous silica and largely crystalline hafnia", "design": {"dopant": "Na", "codopant": "Nb", "share": 50}, "added_cations_1e14_per_cm2": {"Na": 3.63, "Nb": 3.63}, "method": "Learned potentials made this structure. NEP89 quenched the two films, and PET-MAD relaxed them, and then, with every mass set to 25 u, melted the middle of the stack at 5000 K, held it at 3200 K for 4.5 ps, cooled it to 1400 K in 9 ps and then to 100 K, and relaxed it. r²SCAN at 500 eV (PAW, Γ point, dipole correction) then relaxed it for up to 12 steps, towards 0.12 eV/Å. Atoms tagged 0 stayed where the potentials put them, and those tagged 2 moved as one body. The undoped stacks' and crystalline oxides' values were calculated beforehand in the DFT code, with the same PAW files. A threshold shift is the vacuum step of a blank, which is the same stack with a layer of HfO₂, less this stack's.", "check_against_measurements": "This method missed its check: for six elements, differences between mean shifts were 0.32 V off, where 0.25 was allowed and predicting no change gives 0.44. That supports a large change's direction, and not its size. The other quantities are unchecked. No measured shift was compared for Na. No measured shift was compared for Nb.", "limits": "There is no silicon channel, gate metal or fixed charge, and the layer was put at the interface by hand. The potentials have no explicit long-range electrostatics. PET-MAD's energies favour large dipoles more than r²SCAN's do, so it probably exaggerates differences between layers. The slab's free faces can set its gap. The melt's height is fixed by an assumed volume for each oxide, which the added thickness mostly repeats.", "note": "This is one small glass. Its step scatters from glass to glass by 0.6 to 1.2 V, depending on the layer, so only the mean of many is a prediction. A state's shares are as the DFT code divides it among the atoms, and another division would give other shares.", "zero_of_the_shifts": "The blank only adds HfO₂ to HfO₂, which should shift nothing, yet its vacuum step lies 0.26 ± 0.05 V from that of the stack with no layer, for an unknown cause. So the zero of these shifts is unsure by about that much, and those from the blank were mostly more negative than the measured ones.", "threshold_shift_of_all_cells_V": {"mean": -1.181, "standard_error": 0.086, "cells": 126, "mean_from_the_stack_with_no_layer": -0.92}, "r2SCAN": {"vacuum_step_hafnia_less_silica_eV": -0.911, "slab_gap_eV": 3.203, "highest_filled_state_shares": {"O": 0.94, "Si": 0.0, "Hf": 0.05, "Na": 0.01, "Nb": 0.0}, "lowest_empty_state_shares": {"O": 0.31, "Si": 0.0, "Hf": 0.04, "Na": 0.0, "Nb": 0.64}, "threshold_shift_V": -0.04, "largest_force_left_eV_per_angstrom": 0.35, "dopants": {"Na": {"effective_coordination_number": 4.08, "oxygen_bond_angstrom": 2.365, "share_of_its_oxygens_on_Si": 0.27, "share_of_its_oxygens_on_Hf": 0.6}, "Nb": {"effective_coordination_number": 4.47, "oxygen_bond_angstrom": 1.921, "share_of_its_oxygens_on_Si": 0.0, "share_of_its_oxygens_on_Hf": 0.76}}, "Si_O_Si_bridges": 47, "oxygens_on_one_Si": 2, "O_O_bonds": 0}, "structure_from_the_learned_potentials": {"cell_angstrom": [10.5, 10.5, 29.0], "elements": "O O O O Si O O Si O O O Si O O Si O O Si O O O O O O O O O O Si O Si O Si O O Si O Si O O O O Si O Si O O Si O O Si Si Si O O Si O O O O O Si Si O Si Si O Si Si Si O O O O O O O O O O Hf Hf Hf Hf Hf O Hf O O Hf Hf O O O O O O O O Hf O O O Hf Hf O Hf O O Hf Hf O Hf O O Hf O O O O O O Hf O O Hf Hf Hf O O Hf Hf Hf O Hf O O O O O O O O O Na O O O O Na O O Na O O O O Nb O Nb Na Nb O Nb", "tags": "01000010101100001000110010110110011101110110101010101000111111100011011021212121222121112212122222112212122111122221211112211211211122221111122111111111111111111111", "positions_angstrom": [[1.927, 1.31, 7.65], [6.864, 9.58, 11.711], [3.949, 4.829, 5.879], [0.362, 1.265, 5.53], [1.901, 1.433, 6.018], [4.692, 8.739, 5.395], [6.596, 6.617, 12.306], [2.369, 4.428, 6.009], [1.193, 1.333, 12.081], [0.579, 6.617, 7.453], [0.742, 6.489, 11.74], [5.032, 6.349, 12.744], [9.398, 4.539, 7.23], [5.057, 4.369, 8.08], [8.849, 8.543, 6.075], [2.846, 0.21, 5.503], [1.029, 9.146, 11.961], [0.757, 1.27, 8.767], [10.086, 7.746, 5.354], [2.122, 8.178, 5.874], [9.38, 0.255, 11.752], [8.807, 5.533, 11.538], [7.41, 8.107, 5.442], [7.438, 3.297, 8.456], [5.112, 3.181, 10.266], [5.612, 6.641, 6.689], [4.792, 7.753, 9.291], [2.289, 7.76, 10.023], [5.364, 5.053, 6.649], [0.303, 3.889, 11.882], [4.065, 4.162, 11.049], [6.166, 9.104, 7.513], [8.04, 3.655, 6.978], [2.815, 3.241, 11.433], [0.038, 5.152, 9.558], [8.795, 8.382, 9.228], [9.86, 1.13, 7.962], [0.444, 0.058, 11.399], [4.634, 0.359, 12.402], [0.857, 2.551, 9.747], [2.357, 2.89, 5.456], [8.36, 9.905, 9.53], [7.448, 6.208, 10.989], [6.804, 4.389, 6.168], [1.306, 2.771, 11.297], [1.598, 4.3, 7.465], [4.146, 7.345, 11.802], [5.981, 8.136, 6.206], [6.946, 1.288, 10.886], [1.528, 5.65, 5.254], [5.656, 0.23, 11.248], [9.491, 1.085, 6.375], [6.124, 3.916, 9.219], [8.904, 10.156, 5.923], [3.611, 9.394, 7.701], [0.962, 7.053, 5.936], [4.683, 4.796, 12.403], [10.208, 8.083, 9.943], [7.75, 7.41, 9.964], [0.826, 0.038, 9.819], [6.642, 5.162, 10.09], [7.983, 0.032, 10.971], [3.722, 7.057, 10.268], [8.875, 8.168, 7.649], [4.966, 9.235, 8.592], [0.256, 5.11, 7.968], [3.593, 5.437, 10.125], [10.339, 5.261, 11.166], [3.306, 9.262, 6.102], [0.963, 7.865, 10.915], [5.101, 10.343, 9.737], [8.444, 2.309, 6.155], [2.577, 6.579, 23.683], [0.884, 8.324, 17.908], [2.573, 1.329, 23.686], [2.601, 2.754, 19.748], [6.074, 9.019, 23.742], [9.784, 2.795, 19.705], [4.322, 1.369, 21.732], [4.435, 2.789, 18.004], [9.575, 5.208, 22.212], [4.325, 2.622, 23.316], [0.826, 7.871, 23.314], [9.556, 4.283, 18.081], [7.824, 7.872, 23.314], [2.456, 0.181, 20.104], [0.899, 6.76, 19.641], [9.603, 0.268, 20.11], [7.824, 1.372, 21.731], [0.825, 2.621, 23.315], [0.877, 1.608, 19.514], [2.575, 9.019, 23.746], [2.732, 1.712, 15.212], [0.826, 4.093, 21.926], [0.821, 1.37, 21.73], [2.575, 3.77, 23.744], [9.574, 6.576, 23.684], [7.822, 6.621, 21.729], [0.27, 0.401, 17.878], [2.615, 4.259, 18.213], [6.073, 6.578, 23.684], [9.575, 3.767, 23.737], [9.68, 8.029, 19.944], [2.577, 10.458, 22.217], [9.492, 9.449, 18.559], [6.074, 1.329, 23.686], [6.075, 5.208, 22.213], [7.703, 0.003, 18.349], [9.648, 5.484, 20.028], [7.848, 6.854, 19.672], [4.494, 6.86, 19.652], [7.824, 9.344, 21.926], [6.075, 10.458, 22.216], [9.575, 9.016, 23.737], [6.075, 3.77, 23.741], [7.996, 1.692, 19.474], [4.323, 6.619, 21.727], [8.212, 8.027, 17.848], [6.0, 1.934, 19.86], [2.528, 5.431, 20.087], [0.981, 2.872, 17.634], [4.324, 4.092, 21.926], [4.324, 7.87, 23.314], [3.266, 4.383, 16.258], [10.23, 1.797, 15.318], [7.825, 2.622, 23.314], [6.189, 9.206, 17.492], [7.942, 6.537, 16.334], [4.325, 9.342, 21.927], [4.246, 8.178, 17.457], [4.24, 6.112, 16.085], [2.937, 9.438, 18.385], [9.576, 10.457, 22.214], [0.829, 9.344, 21.927], [2.575, 5.207, 22.214], [7.824, 4.094, 21.925], [5.297, 0.281, 16.441], [7.948, 5.592, 18.186], [6.099, 5.588, 20.155], [2.684, 7.966, 19.76], [2.286, 7.006, 15.588], [9.575, 1.325, 23.687], [0.824, 6.618, 21.729], [9.712, 7.564, 15.477], [6.029, 9.038, 13.836], [5.669, 2.757, 15.295], [6.177, 5.646, 16.195], [1.336, 9.854, 15.566], [6.733, 8.29, 15.87], [2.766, 0.198, 13.448], [8.03, 2.888, 17.918], [9.159, 4.887, 16.195], [6.149, 4.243, 18.133], [4.738, 10.234, 19.077], [4.727, 6.78, 14.226], [2.844, 0.867, 17.739], [0.915, 5.46, 18.072], [1.122, 1.344, 16.252], [4.174, 5.642, 18.156], [0.889, 8.072, 15.969], [8.059, 2.956, 15.443], [4.182, 1.513, 19.512], [6.148, 8.028, 19.339], [4.427, 1.927, 16.193]]}, "structure_after_r2SCAN": {"cell_angstrom": [10.5, 10.5, 29.0], "elements": "O O O O Si O O Si O O O Si O O Si O O Si O O O O O O O O O O Si O Si O Si O O Si O Si O O O O Si O Si O O Si O O Si Si Si O O Si O O O O O Si Si O Si Si O Si Si Si O O O O O O O O O O Hf Hf Hf Hf Hf O Hf O O Hf Hf O O O O O O O O Hf O O O Hf Hf O Hf O O Hf Hf O Hf O O Hf O O O O O O Hf O O Hf Hf Hf O O Hf Hf Hf O Hf O O O O O O O O O Na O O O O Na O O Na O O O O Nb O Nb Na Nb O Nb", "tags": "01000010101100001000110010110110011101110110101010101000111111100011011021212121222121112212122222112212122111122221211112211211211122221111122111111111111111111111", "positions_angstrom": [[1.927, 1.31, 7.65], [6.926, 9.638, 11.71], [3.949, 4.829, 5.879], [0.362, 1.265, 5.53], [1.901, 1.433, 6.018], [4.692, 8.739, 5.395], [6.665, 6.626, 12.256], [2.369, 4.428, 6.009], [1.268, 1.371, 12.081], [0.579, 6.617, 7.453], [0.783, 6.491, 11.722], [5.131, 6.42, 12.758], [9.398, 4.539, 7.23], [5.057, 4.369, 8.08], [8.849, 8.543, 6.075], [2.846, 0.21, 5.503], [1.007, 9.142, 11.972], [0.757, 1.27, 8.767], [10.086, 7.746, 5.354], [2.122, 8.178, 5.874], [9.44, 0.327, 11.745], [8.84, 5.533, 11.503], [7.41, 8.107, 5.442], [7.438, 3.297, 8.456], [5.143, 3.234, 10.309], [5.612, 6.641, 6.689], [4.815, 7.758, 9.296], [2.333, 7.807, 10.052], [5.364, 5.053, 6.649], [0.338, 3.901, 11.873], [4.103, 4.223, 11.091], [6.166, 9.104, 7.513], [8.04, 3.655, 6.978], [2.854, 3.269, 11.476], [0.066, 5.144, 9.553], [8.842, 8.397, 9.225], [9.86, 1.13, 7.962], [0.511, 0.08, 11.427], [4.774, 0.528, 12.407], [0.889, 2.568, 9.73], [2.357, 2.89, 5.456], [8.434, 9.922, 9.531], [7.494, 6.22, 10.945], [6.804, 4.389, 6.168], [1.338, 2.798, 11.271], [1.598, 4.3, 7.465], [4.197, 7.378, 11.83], [5.981, 8.136, 6.206], [7.015, 1.317, 10.806], [1.528, 5.65, 5.254], [5.735, 0.275, 11.217], [9.491, 1.085, 6.375], [6.134, 3.933, 9.218], [8.904, 10.156, 5.923], [3.611, 9.394, 7.701], [0.962, 7.053, 5.936], [4.707, 4.863, 12.451], [10.26, 8.066, 9.905], [7.785, 7.441, 9.951], [0.862, 0.061, 9.836], [6.67, 5.202, 10.033], [8.053, 0.07, 10.958], [3.755, 7.095, 10.304], [8.875, 8.168, 7.649], [4.966, 9.235, 8.592], [0.256, 5.11, 7.968], [3.612, 5.473, 10.158], [10.374, 5.273, 11.156], [3.306, 9.262, 6.102], [0.988, 7.882, 10.918], [5.113, 10.342, 9.744], [8.444, 2.309, 6.155], [3.036, 7.497, 23.925], [1.282, 9.086, 18.17], [3.032, 2.248, 23.928], [3.051, 3.649, 20.026], [6.533, 9.937, 23.984], [10.232, 3.699, 19.952], [4.78, 2.287, 21.974], [4.971, 3.708, 18.317], [10.034, 6.126, 22.454], [4.784, 3.54, 23.558], [1.285, 8.789, 23.556], [9.999, 5.176, 18.346], [8.282, 8.79, 23.556], [2.903, 1.097, 20.348], [1.344, 7.636, 19.887], [10.06, 1.166, 20.342], [8.283, 2.29, 21.973], [1.284, 3.539, 23.557], [1.322, 2.508, 19.817], [3.034, 9.938, 23.988], [3.193, 2.522, 15.448], [1.285, 5.011, 22.168], [1.28, 2.289, 21.972], [3.034, 4.689, 23.986], [10.032, 7.494, 23.926], [8.281, 7.54, 21.971], [0.92, 1.163, 18.221], [3.067, 5.103, 18.524], [6.532, 7.496, 23.926], [10.034, 4.685, 23.979], [10.1, 8.932, 20.198], [3.036, 11.376, 22.459], [9.956, 10.316, 18.804], [6.533, 2.247, 23.928], [6.533, 6.126, 22.455], [8.187, 0.89, 18.573], [10.1, 6.385, 20.267], [8.273, 7.77, 19.911], [4.913, 7.783, 19.841], [8.283, 10.263, 22.168], [6.534, 11.376, 22.458], [10.034, 9.934, 23.979], [6.534, 4.688, 23.983], [8.45, 2.56, 19.713], [4.781, 7.537, 21.969], [8.649, 8.933, 18.053], [6.494, 2.765, 20.144], [3.006, 6.332, 20.323], [1.441, 3.702, 17.893], [4.783, 5.011, 22.168], [4.783, 8.788, 23.556], [3.736, 5.002, 16.524], [10.703, 2.505, 15.631], [8.284, 3.54, 23.556], [6.607, 10.11, 17.716], [8.391, 7.417, 16.573], [4.784, 10.261, 22.169], [4.675, 9.172, 17.802], [4.679, 6.701, 16.227], [3.298, 10.366, 18.633], [10.035, 11.376, 22.456], [1.287, 10.262, 22.169], [3.034, 6.126, 22.456], [8.283, 5.012, 22.167], [5.805, 1.256, 16.737], [8.41, 6.499, 18.428], [6.529, 6.507, 20.377], [3.108, 8.872, 20.012], [2.849, 7.762, 15.908], [10.034, 2.244, 23.929], [1.283, 7.537, 21.971], [10.217, 8.409, 15.721], [6.047, 9.424, 13.983], [6.078, 3.669, 15.491], [6.644, 6.478, 16.413], [1.905, 10.614, 15.992], [7.052, 9.119, 16.087], [3.188, 1.471, 13.461], [8.48, 3.77, 18.162], [9.612, 5.761, 16.447], [6.635, 5.162, 18.422], [5.156, 11.119, 19.374], [4.984, 6.921, 14.237], [3.408, 1.817, 17.971], [1.38, 6.294, 18.334], [1.636, 2.167, 16.558], [4.559, 6.543, 18.327], [1.409, 8.829, 16.247], [8.473, 3.776, 15.781], [4.661, 2.392, 19.762], [6.597, 8.929, 19.574], [4.865, 2.875, 16.468]]}, "run_times": ["melt and quench of 2 cells with the learned potential PET-MAD, 64 runs (164 atoms): 2,143 to 8,063 s each on 4 vCPUs (AMD EPYC, Intel Xeon).", "r²SCAN relaxation, 127 runs (164 atoms): 98 to 1,112 s each on 16 vCPUs (AMD EPYC, Intel Xeon).", "HSE06 single point, 3 runs (164 atoms): 463 to 929 s each on 16 vCPUs (AMD EPYC, Intel Xeon)."]}